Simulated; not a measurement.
{"formula": "Sr4AmTi5O15", "space_group": "C2/m", "property": "relaxed structure and formation energy", "method": {"name": "r²SCAN+U (U = 1.4 eV on Ti)", "program": "dft", "known_error": "On oxides and halides with a U in our tests, it missed measured formation enthalpies by 0.03 eV per atom and volumes by 1% on average."}, "notes": ["DFT took every step of the relaxation. No distortion of lower symmetry was looked for, except any that an order of spins or orbitals brings, so the crystal may be unstable against one.", "The values with spin–orbit coupling rest on a further run, with no atom moved and the spins started along c. All the others leave it out. With Pa to Cm we haven't tested the coupling's effect on the formation energy against measurement, and it can differ much between functionals and between programs.", "The hull is built from a list of measured and predicted phases of these elements, in the same method. Most of those were relaxed by a learned potential and then loosely by DFT, which in a few left the potential's cell as it was.", "The energies of the metals with a U, and of O₂, F₂ and Cl₂, each have a shift that is fitted to measured formation enthalpies.", "The density takes Am's mass number as 243.", "The states at the Fermi level are averaged over about 0.1 eV.", "A label such as Sr1 counts that element's sites, in the structure's order.", "Our list of phases has no other structure of this formula, so none was compared.", "Nearly all the compounds of Am from which the hull is built are copies of like elements' compounds, so a missing competing phase is likelier than usual.", "A partly filled 5f shell has several states in r²SCAN, and a calculation can end in one that is up to 0.1 eV per atom above the lowest, with another gap and another ranking of the magnetic orders. In our tests against measurement, r²SCAN bound trivalent americium too weakly, by about 0.8 eV for each Am atom, and tetravalent by 0.4. So it can make americium divalent where it really isn't.", "The moments on americium are the spins alone, without the orbital moment. In trivalent americium, the usual kind, the orbital moment cancels the spin, so americium may really have no moment.", "Americium has no stable isotope, so this crystal is radioactive.", "r²SCAN+U can choose the wrong magnetic order, or give one to a crystal that really has none."], "caution": "Some of these results are doubtful; see the notes after them.", "structure": {"cell": {"a": 16.596, "b": 5.53, "c": 6.777, "beta": 105.79}, "sites": [["Sr", "4i", 0.2001, 0, 0.8], ["Sr", "4i", 0.3997, 0, 0.5997], ["Am", "2a", 0, 0, 0], ["Ti", "2c", 0, 0, 0.5], ["Ti", "4i", 0.2, 0, 0.3005], ["Ti", "4i", 0.3998, 0, 0.1], ["O", "2b", 0, 0.5, 0], ["O", "4f", 0.25, 0.25, 0.5], ["O", "4i", 0.0998, 0, 0.4], ["O", "4i", 0.2995, 0, 0.1979], ["O", "8j", 0.0495, 0.249, 0.7019], ["O", "8j", 0.1485, 0.2486, 0.1002]], "relaxed_in": "r²SCAN+U (U = 1.4 eV on Ti)", "before_relaxation": {"source": "a guess, made by putting other elements into another crystal's structure, with its cell estimated from like compounds, by learned potentials and a fit to DFT's volumes", "space_group": "C2/m", "cell": {"a": 16.575, "b": 5.526, "c": 6.767, "beta": 105.79}, "sites": [["Sr", "4i", 0.2004, 0, 0.7999], ["Sr", "4i", 0.3995, 0, 0.5987], ["Am", "2a", 0, 0, 0], ["Ti", "2c", 0, 0, 0.5], ["Ti", "4i", 0.1998, 0, 0.3], ["Ti", "4i", 0.4001, 0, 0.0999], ["O", "2b", 0, 0.5, 0], ["O", "4f", 0.25, 0.25, 0.5], ["O", "4i", 0.0996, 0, 0.3989], ["O", "4i", 0.2997, 0, 0.1986], ["O", "8j", 0.0495, 0.2488, 0.702], ["O", "8j", 0.1486, 0.2486, 0.1001]]}}, "values": {"formation_energy_eV_per_atom": -3.434, "energy_above_hull_meV_per_atom": 3, "band_gap_eV": 0.0, "states_at_fermi_level_per_eV_per_atom": 0.17, "unenhanced_sommerfeld_coefficient_mJ_per_K2_per_mol_of_atoms": 0.41, "density_g_per_cm3": 5.95, "volume_Å3_per_atom": 11.97, "magnetic_order": "ferromagnetic", "kind_of_order_is_decided_in_this_method": false, "net_moment_μB_per_formula_unit": 6.96, "formation_energy_with_spin_orbit_eV_per_atom": -3.432, "band_gap_with_spin_orbit_eV": 0.0, "states_at_fermi_level_with_spin_orbit_per_eV_per_atom": 0.25, "dimensions_of_bonding": 3, "is_polar": false, "nearest_neighbours_Å": {"Ti–O": 1.95, "Am–O": 2.74, "Sr–O": 2.75}, "neighbours": {"Sr1 and Sr2": "12 O at 2.75 to 2.79 Å [SrO₁₂ cuboctahedron]", "Am": "12 O at 2.74 to 2.77 Å [AmO₁₂ cuboctahedron]", "Ti1, Ti2 and Ti3": "6 O at 1.95 to 1.96 Å [TiO₆ octahedron]", "O1": "2 Ti at 1.96 Å (180° apart), 2 Am at 2.76 Å and 2 Sr at 2.77 Å", "O2 and O4": "2 Ti at 1.95 to 1.96 Å (179 to 180° apart) and 4 Sr at 2.75 to 2.78 Å", "O3, O5 and O6": "2 Ti at 1.95 to 1.96 Å (178 to 180° apart), 3 Sr at 2.76 to 2.79 Å and 1 Am at 2.74 to 2.77 Å"}, "shortest_distances_of_other_pairs_Å": {"Sr–Ti": 3.38, "Am–Ti": 3.39, "Sr–Sr": 3.91, "Ti–Ti": 3.91, "Sr–Am": 3.91}, "lowest_mixture_of_other_formulas": [{"formula": "SrTiO3", "space_group": "I4/mcm", "share_of_atoms": 0.8, "formation_energy_eV_per_atom": -3.459, "structure_is_from": "the Materials Project"}, {"formula": "AmTiO3", "space_group": "Pnma", "share_of_atoms": 0.2, "formation_energy_eV_per_atom": -3.351, "structure_is_by_analogy": true}], "energy_above_that_mixture_meV_per_atom": 3}, "notes_on_the_results": {"notes": ["Through its 12 O, Sr1 shares faces with 5 Sr, 1 Am and 8 Ti, and corners with 9 Sr and 3 Am. Through its 12 O, Sr2 shares faces with 4 Sr, 2 Am and 8 Ti, and corners with 10 Sr and 2 Am. Through its 12 O, Am shares faces with 6 Sr and 8 Ti, and corners with 10 Sr and 2 Am. Through their 6 O, Ti1 and Ti3 each share faces with 6 Sr and 2 Am, and corners with 6 Ti (Ti–O–Ti 178 to 180°). Through its 6 O, Ti2 shares faces with 7 Sr and 1 Am, and corners with 6 Ti (Ti–O–Ti 178 to 180°).", "The formation energy is relative to fcc Sr (ferromagnetic in r²SCAN, unlike the real metal; the moments lower that metal by about 8 meV per Sr atom), distorted double hcp Am (antiferromagnetic in r²SCAN, unlike the real metal), Ti's fitted energy and O₂'s fitted energy.", "The relaxed crystal is itself among the listed phases, one built by analogy with a form of Sr₄LaTi₅O₁₅.", "The magnetic order is undecided, since the lowest states are too close to rank with confidence.", "Occupations of the d shells' natural orbitals, out of 1 for each spin, with U = 1.4 eV on Ti: Ti1, majority 0.29 × 2, 0.21, 0.20 × 2 and minority 0.28 × 2, 0.17 × 3; Ti2, majority 0.29 × 2, 0.21, 0.20, 0.19 and minority 0.29 × 2, 0.17 × 3; Ti3, majority 0.29 × 2, 0.21, 0.20 × 2 and minority 0.28 × 2, 0.17 × 3.", "It has no gap, as the valence and conduction bands overlap, by at least 0.25 eV. r²SCAN puts the filled 5f levels of americium too high and the empty ones too low, which can close a gap, and then makes its magnetic order unreliable.", "With spin–orbit coupling it has no gap, as the valence and conduction bands, of both spins together, overlap by at least 0.25 eV. Without it there is none, as they overlap by at least 0.25 eV. The two overlaps come from different k-points, so a change in them needn't all be the coupling's.", "The crystal comes out as a metal with its U, which suits insulators: a U favours moments, and an order of charges or orbitals that would open a gap can be missed."]}, "run_times": {"relaxation_and_ground_state": ["r²SCAN+U single point, 20 runs (spin-polarised): from 25 s (25 atoms, 72 k-points, light settings) to 12 min (100 atoms, 36 k-points, light settings) on 16 vCPUs, summing to 41 min.", "r²SCAN+U relaxation (25 atoms, 147 k-points, spin-polarised, 6 steps): 4.2 min on 16 vCPUs (Intel Xeon).", "r²SCAN+U single point with band energies, 4 runs (25 atoms, 324 k-points, spin-polarised): from 2.2 min (bands at 72 k-points) to 5.9 min (bands at 216 k-points) on 16 vCPUs (Intel Xeon), summing to 13 min.", "r²SCAN+U single point with density of states (25 atoms, 72 k-points, 576-point k-mesh for the density of states, spin-polarised): 96 s on 16 vCPUs (Intel Xeon).", "r²SCAN+U+SOC single point with density of states (25 atoms, 72 k-points, 576-point k-mesh for the density of states): 15 min on 16 vCPUs (Intel Xeon).", "r²SCAN+U+SOC single point with band energies (25 atoms, 72 k-points, bands at 17 k-points): 7.3 min on 16 vCPUs (Intel Xeon).", "Together these used 22 vCPU-hours."]}}